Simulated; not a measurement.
{"property": "core-level binding energies and their shifts (XPS)", "surface": "bare NiSi(010), in the setting Pnma, whose b is the shortest axis", "species": "O2 (oxygen), after a reaction on the surface. It is split into 2 × O (bonded to the surface's Si). Within the adsorbate 1 O–O bond opened. Within the slab 4 Ni–Si bonds opened.", "structure_from": "r²SCAN+rVV10 in our DFT code relaxed it, after a search with a learned potential. That search was for the whole adsorbate and met this product on the way, so other products may lie lower, and the barrier to it wasn't calculated. In that functional it lies at -7.51 eV from the clean slab and the free adsorbate.", "series": ["Core levels of the products of the adsorption of light diatomic gases on bare NiSi(010), in the setting Pnma, whose b is the shortest axis, changing the molecule", "Core levels of the products of the adsorption of oxidants on bare NiSi(010), in the setting Pnma, whose b is the shortest axis, changing the oxidant", "Core levels of the products of the adsorption of O2 on bare silicides and aluminides, changing the compound"], "slab": "The slab was cut from the bulk crystal, with 5 atomic layers. The lowest 2 are held at the bulk's places. Here its cell has 40 Ni, 40 Si and 2 O in all, on 1.13 nm², which makes 0.89 of the added species per nm². This five-layer slab takes a (1×2) distortion of up to 0.5 Å, which is calculated and not a measured one, and an adsorbate can change it. The clean face is metastable, as a rearranged form of a slab of 80 atoms lies about 0.1 eV lower in r²SCAN+rVV10.", "definition": "A binding energy is the energy that takes one electron out of that atom's core shell, with the other electrons relaxed and the nuclei held, as in the main line of an X-ray photoelectron spectrum (XPS). It counts from the Fermi level. For a shift from a gas, the clean face's work function is added. A shift is this line less the other, so that a positive one is a higher binding energy. Its initial-state part is the change in the depth of the shell's Kohn–Sham level without a hole, and its final-state part is the rest, which is negative where the hole is better screened. Satellites, multiplets and vibrations are left out.", "method": "Plane-wave PAW DFT in VASP 6.6.1, in r²SCAN, RPBE and PBEsol, all on that one structure, with a cutoff of 450 eV, real-space projectors, Gaussian smearing of 0.15 eV, a shifted 3×3 mesh, and the Coulomb kernel cut off across the vacuum. The PAW files are Ni, Si_GW and O. Each energy is the difference of two self-consistent total energies, with and without the hole (ΔSCF). The hole is spherical and has no spin, and the rest of the core is frozen. The runs have no spin. The electron goes to the Fermi level. Our own classical correction, for a charge and its mirror image with the calculated dipole, takes out the repulsion of the hole's periodic images. Charges are Bader's, from critic2, and count the hole's own. They're only a rough guide to a shift, since a hole makes its atom's basin swell, and the border between two atoms of one element moves easily. So a species' gain of Bader electrons overstates what the hole draws from the slab, most of all where its atom is bonded to the surface. A bond here is a distance within about 0.4 Å of the sum of two covalent radii.", "scale": "The calculation gives only differences, so each functional is made to match one measured line of each element, which no shift depends on: O 1s at 539.9 eV in H2O gas (as given by Ozaki et al., 2016); Si 2p3/2 at 107.1 eV in SiH4 gas (our estimate from the 107.3 eV that Ozaki et al., 2016 give for Si 2p, which we take for the doublet's centre); Ni 2p3/2 at 852.8 eV from the Fermi level in NiAl (as given by Hsu et al., 1988).", "known_errors": "Our lab check was on faces of metals, clean and with atoms or small molecules. r²SCAN missed 19 measured shifts of the substrate's own top atoms by 0.07 eV on average, or 20% of their mean size (RPBE by 0.06 eV and PBEsol by 0.06 eV), and by 0.1 at most, and had the right sign in 15 of the 15 of 0.2 eV or more. It missed 34 binding energies by 0.20 eV on average, or 0.05% (RPBE by 0.26 eV and PBEsol by 0.27 eV), and by 0.7 at most. In a change of those from one species or surface to another it missed by 0.29 eV, or 23% of the changes' mean size. That met our own marks. It had no case like this one, with such a species on this sort of substrate, so these values' errors may be larger. The scale of Ni is set in a metallic crystal, and carries over to other materials less well. On such scales r²SCAN's binding energies of gases were off from measurements by -0.1 to +0.1 eV for Sn, -1.2 to -0.3 eV for Ti, -1.1 to -0.3 eV for Cr, +0.3 to +0.4 eV for Fe and +0.2 to +0.9 eV for Co (at most 0.3%), and no other element was tested. A distance between such a line and another element's has that error too, and shifts between like compounds should be surer. On the molecules by which we chose the PAW files, r²SCAN's shifts differed on average from those of all-electron PySCF, whose whole core relaxes, by 0.03 eV for O (2%; 8 molecules; 0.05 eV in the final-state part alone), 0.18 eV for Si (7%; 6 molecules; 0.11 eV in the final-state part alone) and 0.08 eV for Ni (8%; 3 molecules; 0.23 eV in the final-state part alone). In tests on Al, Cu or Ru, a line moved by 0.02 eV on average and 0.07 at most with the holes twice as far apart, at the same coverage (6 holes, in PBEsol); by 0.01 eV on average and 0.02 at most with a finer k-mesh (6 holes, in PBEsol); by 0.04 eV on average and 0.14 at most with a cutoff of 600 eV and exact projectors (6 holes, in r²SCAN). At the top of a tall species the holes' distance moved one by 0.11 eV. No thicker slab of a metal was tested. No shift of a surface species from a free molecule was checked against measurements, and such a one also has the error of the face's vacuum level. The lines are for this coverage, and include the field of the species in the other cells. In three PBEsol tests outside metals, a quarter of the coverage moved a line by 0.14 to 0.37 eV, or 14 to 27% of the species' change to the vacuum level. A line also depends on its structure: bonds 0.02 Å shorter moved one molecule's Hf 4f by 0.22 eV.", "substrate": {"about": "Its own lines are of a hole in a supercell of 96 atoms of the bulk crystal, at the slab's calculated lattice. The scales' crystals have lattices of their own, so even a pure metal's line can differ a little from the one that sets its scale.", "binding_energy_eV": {"Ni 2p3/2": {"r²SCAN": 853.74, "RPBE": 853.68, "PBEsol": 853.66}, "Si 2p3/2": {"r²SCAN": 99.57, "RPBE": 99.68, "PBEsol": 99.77}}, "clean_face's_work_function_eV": {"r²SCAN": 4.72, "RPBE": 4.54, "PBEsol": 4.73}, "work_function_with_the_species_in_r²SCAN_eV": 5.05}, "lines": [{"line": "O 1s", "atom": "O1", "which_is": "O, bonded to 2 Si of the surface", "atoms_like_it_with_itself": 2, "bond_lengths_ang": {"surface Si": [1.7, 1.71]}, "height_over_the_clean_face's_outermost_heavy_atom_ang": 1.1, "binding_energy_eV": {"r²SCAN": 530.4, "RPBE": 530.39, "PBEsol": 530.55}, "shifts": [{"from": "free H2O's O bonded to 2 H", "eV": {"r²SCAN": -4.78, "RPBE": -4.97, "PBEsol": -4.62}, "initial-state_part_in_r²SCAN_eV": 0.51, "final-state_part_in_r²SCAN_eV": -5.29}], "in_r²SCAN": {"bader_charge_without_and_with_the_hole_e": [-1.59, -0.98], "species'_gain_of_bader_electrons_with_the_hole": 0.4, "correction_for_the_hole's_images_already_included_eV": 0.0}}, {"line": "Si 2p3/2", "atom": "Si2", "which_is": "surface Si bonded to 4 Ni, and to O of the species", "atoms_like_it_with_itself": 2, "bond_lengths_ang": {"Ni": [2.28, 2.32, 2.35, 2.38], "species O": [1.7]}, "height_over_the_clean_face's_outermost_heavy_atom_ang": 0.1, "binding_energy_eV": {"r²SCAN": 99.77, "RPBE": 99.84, "PBEsol": 99.95}, "shifts": [{"from": "the substrate's own line", "eV": {"r²SCAN": 0.2, "RPBE": 0.16, "PBEsol": 0.19}, "initial-state_part_in_r²SCAN_eV": 0.22, "final-state_part_in_r²SCAN_eV": -0.02}], "in_r²SCAN": {"bader_charge_without_and_with_the_hole_e": [1.13, 0.5], "correction_for_the_hole's_images_already_included_eV": 0.0}}, {"line": "Si 2p3/2", "atom": "Si3", "which_is": "surface Si bonded to 4 Ni and Si, and to O of the species", "atoms_like_it_with_itself": 2, "bond_lengths_ang": {"Ni": [2.31, 2.31, 2.4, 2.41], "Si": [2.5], "species O": [1.71]}, "height_over_the_clean_face's_outermost_heavy_atom_ang": 0.1, "binding_energy_eV": {"r²SCAN": 99.84, "RPBE": 99.89, "PBEsol": 99.99}, "shifts": [{"from": "the substrate's own line", "eV": {"r²SCAN": 0.27, "RPBE": 0.21, "PBEsol": 0.23}, "initial-state_part_in_r²SCAN_eV": 0.11, "final-state_part_in_r²SCAN_eV": 0.16}], "in_r²SCAN": {"bader_charge_without_and_with_the_hole_e": [1.1, 0.4], "correction_for_the_hole's_images_already_included_eV": 0.0}}], "agreement_of_the_functionals": {"shifts_whose_sign_they_agree_on": 3, "shifts_whose_sign_they_disagree_on": 0, "their_mean_span": "0.15 eV, or 9% of the shifts' mean size"}, "clean_face's_top_atoms'_binding_energies_in_r²SCAN_eV": ["Si bonded to 4 Ni and Si, 0.0 Å deep: 98.99", "Si bonded to 5 Ni, 0.0 Å deep: 99.49", "Si bonded to 6 Ni and Si, 1.7 Å deep: 99.35"], "structure": {"about": "In Å, with z along the outward normal. The atoms with lines are numbered, and the rest of the species and the slab's nearest atoms follow.", "cell_ang": [[10.179, 0.0, 0.0], [0.0, 11.095, 0.0], [0.0, 0.0, 18.0]], "atoms": ["O1 0.00 0.00 0.00", "Si2 6.18 0.90 -0.95", "Si3 -0.94 -0.98 -1.03", "O 5.09 0.00 0.00", "Si 1.09 0.90 -0.95", "Si 4.15 -0.98 -1.03", "Ni 4.67 2.62 -1.11", "Ni -2.73 -2.44 -1.19", "Ni -0.21 -3.16 -1.24", "Ni 7.48 -0.23 -2.50", "Ni 4.91 0.36 -2.86", "Ni 7.22 3.03 -1.16", "Ni -0.18 0.36 -2.86", "Si 0.76 -1.80 -2.68", "Ni 9.76 2.62 -1.11", "Si 8.35 1.89 -2.69", "Si 5.85 -1.80 -2.68", "Si 5.72 3.69 -2.71", "Si -1.18 -0.94 -4.39", "Si -1.83 -3.76 -2.71", "Ni 4.88 -3.16 -1.24", "Si 6.56 0.92 -4.34", "Ni 2.39 -0.23 -2.50", "Si 3.26 1.89 -2.69"]}, "run_times": ["the ground state of a slab in VASP, in PBEsol and then RPBE and then r²SCAN (82 atoms): 1,733 s on 16 vCPUs (AMD EPYC).", "a core hole of a slab in VASP, in PBEsol and then RPBE and then r²SCAN, 3 runs (82 atoms): 1,226 to 1,869 s each on 16 vCPUs (AMD EPYC)."]}